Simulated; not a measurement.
{"formula": "Ba2YInTe5", "space_group": "Cmc2_1", "property": "lattice thermal conductivity", "of": {"temperature_K": 600}, "method": {"name": "the phonons' Boltzmann equation with three-phonon, four-phonon and isotope scattering, and wave-like tunnelling between branches, on forces from r²SCAN+rVV10", "program": "The DFT code, phono3py 4.13 and FourPhonon 1.3, with our own scripts for the force constants", "known_error": "In our tests near 300 K, some in PBEsol, crystals that were too anharmonic for this method or had imaginary modes came out at 0.3 to 4 times the measured value."}, "notes": ["An element's sites are numbered in the order in which the structure lists them.", "Wavevectors q are in the reciprocal axes of the conventional cell.", "The values leave out spin–orbit coupling.", "The remaining notes are on the crystal's structure and ground state.", "Without spin–orbit coupling, a narrow gap in r²SCAN+rVV10 of a compound of Sb, Te, Hg or Tl can be too wide as well as too narrow.", "With spin–orbit coupling a gap in r²SCAN+rVV10 is usually too narrow, so it needn't be nearer the real one than the gap without."], "caution": "Some of these results are doubtful; see the notes after them.", "values": {"conductivity_W_per_m_K": null}, "structure": {"cell": {"a": 4.545, "b": 20.228, "c": 14.189}, "sites": [["Ba", "4a", 0, 0.1191, 0], ["Ba", "4a", 0, 0.1304, 0.3663], ["Y", "4a", 0, 0.2088, 0.6642], ["In", "4a", 0, 0.444, 0.249], ["Te", "4a", 0, 0.049, 0.6316], ["Te", "4a", 0, 0.2922, 0.0207], ["Te", "4a", 0, 0.3097, 0.3174], ["Te", "4a", 0, 0.3563, 0.681], ["Te", "4a", 0, 0.4956, 0.921]], "relaxed_in": "r²SCAN+rVV10", "starting_structure": "a measured one from the Crystallography Open Database"}, "ground_state": {"method": "r²SCAN+rVV10", "program": "dft", "energy_above_hull_meV_per_atom": 0, "magnetic_order": "none"}, "notes_on_the_results": {"notes": ["The conductivity isn't settled, since in displacements as large as thermal motion's at 600 K the cubic forces are 31.1% of the harmonic ones, and we trust force constants of the lattice at rest only up to 30%. Its phonons' widths are on average 3.9% of their frequencies. The fitted force constants give no imaginary phonon.", "The solution itself came to 0.69 W/(m K), as a mean over directions. That and the figures below may be far off, and count as no values. In our tests, crystals that were too anharmonic mostly came out at 0.4 to 0.9 times their measured conductivities, but CuI at 4 times. The force constants were fitted to the forces in 78 randomly displaced supercells, with Born charges found by perturbation theory with r²SCAN.", "By direction, the solution came to 1.11 W/(m K) along a, 0.42 along b and 0.55 along c.", "The heat capacity is 1.14 MJ/(m³ K). In displacements as large as classical thermal motion's, the cubic forces are 31% of the harmonic ones. The strongest bonds set that figure, which says little of a loosely held atom. Over all the modes, most of which carry little heat, the phonons' widths are on average 3.9% of their frequencies. Four-phonon collisions make 14% of the scattering of those that carry the heat.", "Half of the heat is carried by phonons below 30 cm⁻¹, and nine tenths below 72, in a spectrum that reaches 202. Half is carried by free paths of over 11 nm, in modes that hold 1.3% of the heat capacity. Half is carried by phonons that are faster than 1.4 km/s, and half by those that live longer than 6.6 ps. These medians follow whichever modes still carry the heat, so more scattering can raise them. Those figures are of the mean over directions. In the worst one, half of the heat is carried by modes that hold 0.23% of the heat capacity, and the carriers' velocities have a median component that way of 1.1 km/s, and their lifetimes a median of 11 ps. In the best, those are 1.4%, 1.2 km/s and 5.7 ps.", "By frequency, in steps of 20 cm⁻¹ from zero, the shares of the heat are 29, 37, 18, 7, 3 and 1%, with 4% above 120. By branch, counted from the lowest at each wavevector, the first 6 carry 23, 18, 18, 7, 5 and 4%, and the other 48 together 27%.", "These are the 8 modes with the largest shares of the heat on this mesh of 390 wavevectors, each with its number of equivalent wavevectors, its frequency, speed and lifetime, and their joint share: branch 1 at q = (1/13, 0, 1/5), ×4, 12 cm⁻¹, 1.7 km/s, 54 ps, 3.1%; branch 3 at q = (1/13, 0, 0), ×2, 19 cm⁻¹, 3.4 km/s, 20 ps, 2.8%; branch 3 at q = (0, 0, 1/5), ×2, 14 cm⁻¹, 2.8 km/s, 32 ps, 2.4%; branch 3 at q = (1/13, 1/3, 0), ×4, 25 cm⁻¹, 3.1 km/s, 11 ps, 2.1%; branch 1 at q = (1/13, 1/3, 1/5), ×8, 15 cm⁻¹, 1.7 km/s, 19 ps, 2.0%; branch 3 at q = (0, 1/3, 1/5), ×4, 21 cm⁻¹, 2.7 km/s, 14 ps, 1.9%; branch 2 at q = (0, 1/3, 0), ×2, 10 cm⁻¹, 1.8 km/s, 43 ps, 1.7%; branch 3 at q = (0, 1/3, 0), ×2, 15 cm⁻¹, 2.7 km/s, 18 ps, 1.6%. The modes nearest Γ also stand for the longer waves that the mesh misses, so their shares, and those of the lowest frequencies, depend on the mesh.", "It would be 15% higher without four-phonon scattering, the same with one isotope of each element, and 1% lower by relaxation times, which treat every collision as resisting the flow. Tunnelling between modes gives 23% of it, or 0.16 W/(m K), which is left out of the shares of the heat above. Our own correction for the longest sound waves, which phono3py's mesh samples poorly, gives 9% of the conductivity. In grains of 100 nm, whose walls scatter every phonon, it is 0.60 W/(m K), or 87% as much. Of the heat in those grains, tunnelling aside, half is carried below 34 cm⁻¹ and nine tenths below 80, and the lowest three branches carry 52%. With the bulk crystal's tunnelling, the conductivity within such a grain is 0.97 W/(m K) along a, 0.36 along b and 0.47 along c. Tunnelling isn't calculated again for the mean values without four-phonon scattering, with one isotope of each element and in grains, but is held at 0.16 W/(m K).", "By the fitted force constants, the lowest optical mode at Γ is 28 cm⁻¹, with 60% of its kinetic energy on Te (23% on Te1 and 15% on Te2) and 24% on Ba (14% on Ba2 and 10% on Ba1); and the lowest mode of the waves that double the cell, at q = (0, 0, 1/2), is 18 cm⁻¹, moving the atoms mostly along b, with 56% of its kinetic energy on Te (12% on Te1 and 12% on Te4), 25% on Ba (14% on Ba2 and 12% on Ba1) and 11% on In. Under 40 cm⁻¹ the fit can be off by tens of cm⁻¹, and can hide a weak instability.", "A separate calculation of its harmonic spectrum, by frozen waves, found no imaginary mode at its own wavevectors."]}, "run_times": {"this_property": ["Drawing of randomly displaced supercells: 1 s on 4 vCPUs (AMD EPYC).", "r²SCAN+rVV10 single point, 82 runs: from 16 s (54 atoms, 4 k-points) to 87 s (90 atoms, 8 k-points) on 16 vCPUs (AMD EPYC), summing to 48 min.", "r²SCAN DFPT permittivity and Born charges with their ground state (18 atoms, 40 k-points, 360-point k-mesh for the density and further k-points of its own for the field's response): 3.8 min on 16 vCPUs (AMD EPYC).", "phono3py and FourPhonon, phonon Boltzmann transport with three-phonon scattering and randomly sampled four-phonon processes, after a fit of force constants to given forces (18 atoms, 390 three-phonon q-points): 5.2 min on 16 vCPUs (AMD EPYC).", "Together these used 15 vCPU-hours."]}}